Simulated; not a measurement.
{"formula": "LaMnSbO6", "space_group": "P312", "property": "effective masses", "method": {"name": "r²SCAN+U without spin–orbit coupling or phonons, as the bare bands' conductivity masses, averaged over each edge's carriers at 300 K", "program": "The DFT code and BoltzTraP2 26.3.1"}, "notes": ["A carrier's mass is the harmonic mean over directions.", "The distance to the next band is the least at one k-point, among the states within 0.1 eV of the edge.", "The masses are averaged over magnetic domains.", "The moments are held in their order, which a real crystal may have lost at 300 K. Another order, even of nearly the same energy, can halve or double a heavy mass.", "These masses can depend strongly on the U, and with the same U two codes differed by a quarter in one of our tests. Real carriers in such a crystal may hop as small polarons, which are left out.", "The remaining notes are on the crystal's structure and ground state.", "In our tests on oxides, the gap in r²SCAN with a U missed measured ones by 0.5 eV on average, and was about as often too wide as too narrow.", "r²SCAN+U can choose the wrong magnetic order, or give one to a crystal that really has none."], "caution": "Some of these results are doubtful; see the notes after them.", "structure": {"cell": {"a": 5.13, "c": 5.225}, "sites": [["La", "1a", 0, 0, 0], ["Mn", "1d", "1/3", "2/3", 0.5], ["Sb", "1f", "2/3", "1/3", 0.5], ["O", "6l", 0.0107, 0.379, 0.2926]], "relaxed_in": "r²SCAN+U (U = 1.7 eV on Mn)", "starting_structure": "a calculated one, made by putting other elements into a structure from the Materials Project or the Crystallography Open Database and relaxing it with the learned potential PET-OMat"}, "values": {"electron_mass_mₑ": 7.8, "electron_masses_by_direction_mₑ": {"in the ab plane": 7.0, "along c": 9.9}, "electron_density_of_states_mass_mₑ": 8.9, "effective_density_of_conduction_states_at_300_K_per_cm3": 6.6e+20, "distance_to_the_next_conduction_band_of_its_spin_eV": 0.07, "hole_mass_mₑ": 6.6, "hole_masses_by_direction_mₑ": {"in the ab plane": 9.5, "along c": 4.1}, "hole_density_of_states_mass_mₑ": 6.3, "effective_density_of_valence_states_at_300_K_per_cm3": 4e+20, "distance_to_the_next_valence_band_of_its_spin_eV": 0.03}, "ground_state": {"method": "r²SCAN+U", "program": "dft", "energy_above_hull_meV_per_atom": 0, "magnetic_order": "antiferromagnetic"}, "notes_on_the_results": {"notes": ["The magnetic cell is twice as large as the crystal's primitive cell. That folds the bands, so the next band can be the same one, brought from another wavevector."], "on_the_method": {"known_error": "We have no test on magnets or on bands as narrow as its electrons' and holes', whose masses depend strongly on the functional and the U, and whose real carriers often hop as small polarons."}}, "run_times": {"this_property": ["r²SCAN+U single point with band energies, 6 runs (18 atoms, 256 k-points, spin-polarised): from 25 s (bands at 1 k-point) to 97 s (bands at 320 k-points) on 16 vCPUs (AMD EPYC), summing to 6.0 min.", "BoltzTraP2, band interpolation and Boltzmann transport (18 atoms, 16 bands, 332 irreducible k-points): 18 s on 4 vCPUs (AMD EPYC).", "Together these used 97 vCPU-minutes."]}}